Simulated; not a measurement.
{"formula": "C9H7NO2", "space_group": "P2_1", "property": "effective masses", "method": {"name": "r²SCAN+rVV10 without spin–orbit coupling or phonons, as the bare bands' conductivity masses, averaged over each edge's carriers at 300 K", "program": "The DFT code and BoltzTraP2 26.3.1"}, "notes": ["A carrier's mass is the harmonic mean over directions.", "The distance to the next band is the least at one k-point, among the states within 0.1 eV of the edge.", "Values are capped at 50 mₑ. A heavier mass is only rough, and the interpolation's noise can make it far too light.", "Coordinates of k are in the reciprocal axes of the conventional cell.", "The remaining notes are on the crystal's structure and ground state.", "In a crystal of molecules, the gap in r²SCAN+rVV10 was typically 35 to 45% narrower than by G₀W₀ in our tests."], "caution": "The crystal's structure or ground state is in some doubt; see the notes after the results.", "structure": {"cell": {"a": 3.738, "b": 7.856, "c": 12.067, "beta": 96}, "sites": [["C", "2a", -0.0073, 0, 0.2151], ["C", "2a", -0.0139, 0.101, 0.3103], ["C", "2a", 0.1402, 0.5368, 0.5934], ["C", "2a", 0.1308, 0.3348, 0.7789], ["C", "2a", 0.1673, 0.1985, 0.8641], ["C", "2a", 0.2669, 0.37, 0.5884], ["C", "2a", 0.26, 0.2713, 0.6827], ["C", "2a", 0.3918, 0.0955, 0.7062], ["C", "2a", 0.445, 0.9102, 0.8774], ["H", "2a", 0.0874, 0.0487, 0.1392], ["H", "2a", 0.0812, 0.2316, 0.3102], ["H", "2a", 0.1447, 0.6172, 0.5207], ["H", "2a", 0.2239, 0.8512, 0.9152], ["H", "2a", 0.3715, 0.3232, 0.5138], ["H", "2a", 0.3454, 0.4443, 0.0567], ["H", "2a", 0.4485, 0.3216, 0.1801], ["O", "2a", 0.0812, 0.1979, 0.9586], ["O", "2a", 0.462, 0.4982, 0.3531], ["N", "2a", 0.3254, 0.0609, 0.8155]], "relaxed_in": "r²SCAN+rVV10", "starting_structure": "a measured one from the Crystallography Open Database"}, "values": {"electron_mass_mₑ": 5.2, "electron_masses_by_direction_mₑ": {"along a": 2.0, "along b": 13, "normal to the ab plane": "over 50"}, "electron_density_of_states_mass_mₑ": 8.7, "effective_density_of_conduction_states_at_300_K_per_cm3": 6.5e+20, "conduction_bottom_at": "zone-boundary point k = (0, 0.5, 0)", "distance_to_the_next_conduction_band_eV": 0.0, "hole_mass_mₑ": 3.8, "hole_masses_by_direction_mₑ": {"along a": 1.4, "along b": 18, "normal to the ab plane": "over 50"}, "hole_density_of_states_mass_mₑ": 7.9, "effective_density_of_valence_states_at_300_K_per_cm3": 5.6e+20, "valence_top_at": "near k = (0, 0.34, 0.41)", "distance_to_the_next_valence_band_eV": 0.0}, "ground_state": {"method": "r²SCAN+rVV10", "program": "dft", "energy_above_hull_meV_per_atom": 189, "magnetic_order": "none"}, "notes_on_the_results": {"notes": ["The conduction band comes within 0.02 eV of its bottom at a point near k = (0, 0.34, 0.41) too.", "Electrons, whose edge lies at the zone-boundary point k = (0, 0.5, 0): 1.99 mₑ along a, 12.9 along b and 510 normal to the ab plane, with a harmonic mean of 5.16. Their band comes within 0.02 eV of that edge at a point near k = (0, 0.34, 0.41), where the gap counts as direct. Their density-of-states mass, with all bands and valleys, is 8.72 mₑ. Two bands meet at the edge, to within 5 meV.", "Holes, whose edge lies at a point near k = (0, 0.34, 0.41): 1.37 mₑ along a, 18.3 along b and 79 normal to the ab plane, with a harmonic mean of 3.77. Their density-of-states mass, with all bands and valleys, is 7.90 mₑ. At the edge's own wavevector, the next band lies 0.03 eV lower. Among the states within 0.1 eV of the edge, that vertical distance falls to zero.", "The remaining notes are on the crystal's structure and ground state.", "Its volume ends 11% smaller and its cell's a ends 7% shorter than in the measured structure from which it began. The calculation leaves out thermal and zero-point expansion."], "on_the_method": {"known_error": "We have no test on crystals of molecules or on bands as narrow as its electrons' and holes', whose masses depend strongly on the functional, and whose real carriers often hop as small polarons."}}, "run_times": {"this_property": ["r²SCAN+rVV10 single point with band energies, 6 runs (38 atoms, 24 k-points): from 9 s (bands at 2 k-points) to 1.9 min (bands at 320 k-points) on 16 vCPUs (Intel Xeon), summing to 5.2 min.", "BoltzTraP2, band interpolation and Boltzmann transport (38 atoms, 6 bands, 420 irreducible k-points): 5 s on 4 vCPUs (AMD EPYC).", "Together these used 83 vCPU-minutes."]}}